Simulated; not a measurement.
{"step": "CH3OH* → CH2OH* + H*", "covered_by": "acac*, 4 in the cell, or 2.3 a nm²", "abbreviations": {"acac": "acetylacetonate, C5H7O2"}, "face": "Mo(110)", "about": "Part of a network of reactions for the thermal atomic layer deposition of Mo on itself. The slab was cut from the crystal at rev-vdW-DF2's lattice (a = 3.149 Å), and is 6.7 Å thick, with its lowest 50% of atoms held. In rev-vdW-DF2's tests of this slab with Cl, CO and an adatom, a finer k-mesh than the energies' moved an energy of adsorption by up to 0.03 eV (1.5%), a wider cell (where the site was the same) by 0.02 eV (0.8%), and more held layers by 0.02 eV (0.9%), where the percentages are of those energies' mean size. ", "method": "Plane-wave PAW DFT in our DFT code. rev-vdW-DF2 made the structures and vibrations, from starts that learned potentials proposed, and r²SCAN+rVV10, optB88-vdW and RPBE are single points on those structures. optB88-vdW is close kin to rev-vdW-DF2, so their agreement shows little. RPBE has no dispersion, so it binds large fragments too weakly, to the slab and to each other. A star marks what is adsorbed. Energies are electronic, with no zero-point energy unless they say so. PET-MAD ran with D3 dispersion. The slab is Mo100, with its lowest 50 atoms held, in a cell of 1.75 nm² by 25 Å, with a dipole correction. Its k-mesh is 2×2 shifted for structures and 3×3 for energies, which are extrapolated from a Gaussian smearing of 0.2 eV. Each energy had a search for lower electronic states. rev-vdW-DF2's also tested for a magnet, and the other methods have spin only where it found one. In a bond or a structure the slab's atoms are marked (s) and the layer's (l), and z is from the slab's highest atom under the layer alone. Atoms count as bonded within 1.22 times the sum of their covalent radii plus 0.1 Å, and hollows of different stacking aren't told apart. Wavenumbers are with the slab held still, so by the reduced mass the stretch of a bond to one of its atoms is too low, by up to about half where that atom is much the lighter. The layer is held still too, so the stretch of a heavy atom's bond to one of its light atoms can be several times too low. The layer's copies are spectators, and whatever the equation names is added to them. Every structure has that same count, which stay whole on the slab but are arranged anew, and its energy is taken against the layer alone, as its own search arranged it, which needn't be the lowest way. What is added can squeeze the spectators into the rest of a small cell, which can cost more than on a wide face at this coverage. Only a metal atom that is added, bare or in a complex, may bond to spectators, and not if one of its ligands is their like. Any other bond to one counts as another species, and so as another step. Whether such a layer would form, or last at a process's temperature, isn't tested here. Each reactant and product is at its lowest found, in a cell of its own with the whole layer.", "the_layer_alone_in_rev-vdW-DF2": {"copies_by_their_bonds": {"C to 1 Mo (×2); C to 2 Mo; O to 2 Mo (×2)": 3, "C to 2 Mo (×3); O to 2 Mo; O to 3 Mo": 1}}, "search": "The learned potential PET-MAD began 18 scans and 40 guesses with the bonds half made, tried tops in 112 further arrangements of the spectators, and refined the lowest. DFT tried 3 of its lowest paths, and a lower one may exist. Moves between sites, of the spectators too, are taken to be faster than the step.", "known_errors": ["Against 15 barriers of small molecules on Ru, Rh, Ir and NiAl, derived from measurements (three are those of functionals that match molecular beams, one of them RPBE), the mean absolute error was 0.41 eV (46% of the mean size) in rev-vdW-DF2, 0.50 (55%) in r²SCAN+rVV10, 0.35 (39%) in optB88-vdW and 0.16 (18%) in RPBE. On average rev-vdW-DF2 put the 7 from the gas 0.56 eV (77%) too low, the 5 splittings on the surface 0.29 eV (31%) too low and the 3 recombinations 0.28 eV (22%) too high. In rev-vdW-DF2, 29 differences between them of over 0.2 eV (0.87 on average) were 58% off, and 86% had the right sign. So rev-vdW-DF2 missed our pass mark (0.2 eV and 25%, with differences under 50% off and 85% right in sign). RPBE met it. Trends between faces are barely tested. No measured case had a halogen, a precursor or a large ligand, or was on Mo or a silicide.", "That check is of clean faces. Among spectators only two values were checked, water's binding among O on Ru and CO's barrier to burning among O on Rh (with 0.44 of a layer, against the measured 0.5), and the mean absolute error was 0.18 eV (20% of the mean size) in rev-vdW-DF2, 0.33 (37%) in r²SCAN+rVV10, 0.18 (21%) in optB88-vdW and 0.27 (30%) in RPBE. These are too few for a pass.", "A lower arrangement may exist. A fragment that is no step's reactant has seldom had such a start.", "Of 161 random states and tops on covered faces, a search twice as long from another seed found one lower by over 0.1 eV for 29 (18%), by 1.12 eV at most, and only a higher one for 25. It found one for 1 of the 2 that had none.", "In 14 random cases with no spin in the narrower cells, VASP's r²SCAN+rVV10 gave the saddles' heights over their two ends within 0.008 eV of this program's on average (1.0% of their mean size), and 0.04 eV at worst."], "outcome": "The top is a saddle that was converged on DFT's forces, with a negative curvature along its mode. DFT relaxations from its two sides gave the structures before and after it. Those could stop at 0.05 eV/Å, so either may be a shelf and no true minimum.", "top_above_the_reactants_eV": {"covered": {"rev-vdW-DF2": 1.12, "r²SCAN+rVV10": 1.13, "optB88-vdW": 1.25, "RPBE": 1.21, "range": "0.13 eV, 11% of their mean size (0.13 eV without RPBE)"}, "clean": {"rev-vdW-DF2": 0.69, "r²SCAN+rVV10": 0.72, "optB88-vdW": 0.78, "RPBE": 0.91}}, "top_above_the_free_molecule_eV": {"covered": {"rev-vdW-DF2": 0.26, "r²SCAN+rVV10": 0.04, "optB88-vdW": 0.43, "RPBE": 1.29, "range": "1.25 eV, 248% of their mean size (0.39 eV without RPBE)", "signs": "agree"}, "clean": {"rev-vdW-DF2": -0.15, "r²SCAN+rVV10": -0.25, "optB88-vdW": -0.09, "RPBE": 0.63}}, "top_above_the_products_eV": {"covered": {"rev-vdW-DF2": 1.24, "r²SCAN+rVV10": 1.49, "optB88-vdW": 1.06, "RPBE": 1.0, "range": "0.49 eV, 41% of their mean size (0.43 eV without RPBE)"}, "clean": {"rev-vdW-DF2": 1.25, "r²SCAN+rVV10": 1.38, "optB88-vdW": 1.25, "RPBE": 1.17}}, "reaction_energy_eV": {"covered": {"rev-vdW-DF2": -0.12, "r²SCAN+rVV10": -0.35, "optB88-vdW": 0.19, "RPBE": 0.21, "range": "0.56 eV, 257% of their mean size (0.54 eV without RPBE)", "signs": "differ"}, "clean": {"rev-vdW-DF2": -0.56, "r²SCAN+rVV10": -0.66, "optB88-vdW": -0.47, "RPBE": -0.26}}, "rise_of_the_top_from_the_clean_face_eV": {"rev-vdW-DF2": 0.41, "r²SCAN+rVV10": 0.29, "optB88-vdW": 0.53, "RPBE": 0.66, "range": "0.37 eV, 78% of their mean size (0.24 eV without RPBE)", "signs": "agree"}, "rates": {"about": "By transition-state theory, at kT/h over the highest in free energy of the top and the two sides, with no tunnelling, diffusion or count of equivalent paths. Where two fragments meet, a constant is per site, and is to be multiplied by both coverages. The adsorbate's atoms vibrate harmonically on a rigid slab, with imaginary modes and those under 50 cm⁻¹ raised to that, which understates the entropy of what is loosely bound. They leave out the layer's own vibrations and the entropy of its arrangements.", "°C": [200, 300, 400], "forward": {"rev-vdW-DF2_zero_point_change_to_the_top_eV": -0.19, "rev-vdW-DF2_prefactor_over_the_top_at_300_°C_per_s": "3.0e+12", "log10_rate_constant_per_s": {"rev-vdW-DF2": [2.5, 4.3, 5.6], "r²SCAN+rVV10": [2.3, 4.1, 5.4], "optB88-vdW": [1.1, 3.1, 4.6], "RPBE": [1.5, 3.5, 4.9], "range": [1.4, 1.2, 1.0], "range_without_RPBE": [1.4, 1.2, 1.0]}}, "backward": {"rev-vdW-DF2_zero_point_change_to_the_top_eV": 0.02, "rev-vdW-DF2_prefactor_over_the_top_at_300_°C_per_s": "1.4e+13", "log10_rate_constant_per_s": {"rev-vdW-DF2": [-0.3, 2.1, 3.7], "r²SCAN+rVV10": [-3.0, -0.1, 1.9], "optB88-vdW": [1.6, 3.6, 5.1], "RPBE": [2.2, 4.1, 5.5], "range": [5.2, 4.2, 3.6], "range_without_RPBE": [4.6, 3.7, 3.2]}}, "from_the_gas": {"about": "Of an ideal gas that is trapped at every collision, and then either leaves or takes this step, on 15 sites a nm². It assumes a free way to where the path begins, which may be a ready hole in the layer, so the real chance may be orders of magnitude lower.", "collisions_per_site_and_s_at_10_Pa": [14000.0, 13000.0, 12000.0], "log10_chance_per_collision_if_the_way_in_is_free": {"rev-vdW-DF2": [-6.0, -5.6, -5.3], "r²SCAN+rVV10": [-3.7, -3.7, -3.7], "optB88-vdW": [-7.9, -7.2, -6.6], "RPBE": [-17.0, -14.7, -13.1], "range": [13.3, 11.0, 9.4], "range_without_RPBE": [4.2, 3.5, 2.9]}}}, "in_rev-vdW-DF2": {"apart": {"CH3OH*": "O to 1 Mo", "CH2OH*": "C to 3 Mo; O to 1 Mo", "H*": "H to 3 Mo"}, "along_the_path": {"before": {"eV_against_the_top_on_the_structures_mesh": -0.85, "parting_C1–H3_Å": 1.1, "bonded": "O to 1 Mo"}, "top": {"eV_against_the_top_on_the_structures_mesh": 0.0, "parting_C1–H3_Å": 1.52, "bonded": "C to 1 Mo; H to 2 Mo; O to 1 Mo"}, "after": {"eV_against_the_top_on_the_structures_mesh": -0.93, "parting_C1–H3_Å": 2.58, "bonded": "C to 3 Mo; H to 2 Mo; H to 1 Mo; O to 1 Mo"}}, "at_the_top": {"bonds_to_the_slab_Å": {"C1–Mo(s)": [2.39], "H3–Mo(s)": [1.81, 1.99], "O5–Mo(s)": [2.35]}, "own_bonds_Å": {"C1–H2": 1.1, "C1–H4": 1.09, "C1–O5": 1.46, "O5–H6": 0.98}, "bader_charge_e": -0.44, "bader_charges_e": {"C1": 0.19, "H2": 0.02, "H3": -0.18, "H4": 0.07, "O5": -1.08, "H6": 0.54}, "work_function_eV": {"the_layer_alone": 3.74, "with_it": 3.53}, "wavenumbers_cm-1": "813i 119 147 219 257 390 409 622 781 862 1020 1110 1273 1379 1625 2945 3087 3478", "to_the_nearest_spectators_Å": ["H3–H(l) 2.22", "H6–H(l) 2.27", "H4–C(l) 2.37"], "structure_Å": "C1 0.00 0.00 2.24; H2 0.46 0.54 3.08; H3 1.00 0.61 1.27; H4 -1.08 -0.05 2.36; O5 0.46 -1.38 2.21; H6 1.43 -1.39 2.39; Mo(s) -0.29 0.81 0.01; Mo(s) 2.48 0.74 -0.05; Mo(s) 0.70 -1.86 -0.08; H(l) 3.04 0.13 2.00; H(l) 2.18 -3.44 3.00; C(l) -3.22 -0.06 3.38"}}, "notes": ["Some of the clean face's values are from a cell of another width."], "doubts": ["The barrier to getting through the layer from the gas has no estimate here, and may be what limits this step."], "run_times": ["a search for a fragment's layers with the learned potential PET-MAD (212 atoms): 4,289 s on 16 vCPUs (AMD EPYC).", "anneals by molecular dynamics, and relaxations with a learned potential, and not DFT (156 atoms): 136 s on one shared H100.", "relaxations with a learned potential, and not DFT (156 atoms): 3 s on one shared H100.", "rev-vdW-DF2 relaxation of a slab in our DFT code, 4 runs (156 atoms): 498 to 811 s each on 16 vCPUs (AMD EPYC).", "a run of our DFT code that needed more memory, 3 runs (156 to 162 atoms): 304 to 713 s each on 16 vCPUs (AMD EPYC, Intel Xeon).", "rev-vdW-DF2 single point on a slab in our DFT code, with a search for lower electronic states, 3 runs (156 to 162 atoms): 323 to 485 s each on 32 vCPUs (AMD EPYC).", "a search for a fragment's poses with the learned potential PET-MAD (106 atoms): 229 s on 16 vCPUs (AMD EPYC).", "a search for a step's saddles with the learned potential PET-MAD, 2 runs (106 to 162 atoms): 1,383 to 2,418 s each on 16 vCPUs (AMD EPYC, Intel Xeon).", "a search for a fragment's poses among spectators with the learned potential PET-MAD (162 atoms): 918 s on 16 vCPUs (AMD EPYC).", "rev-vdW-DF2 search for a saddle and its ends in our DFT code, with the learned potential PET-MAD choosing the steps (162 atoms): 2,800 s on 16 vCPUs (AMD EPYC).", "r²SCAN+rVV10 single point on a slab in our DFT code, with a search for lower electronic states, 2 runs (156 to 162 atoms): 420 to 656 s each on 16 vCPUs (AMD EPYC, Intel Xeon).", "optB88-vdW single point on a slab in our DFT code, with a search for lower electronic states, 2 runs (156 to 162 atoms): 148 to 179 s each on 16 vCPUs (AMD EPYC).", "RPBE single point on a slab in our DFT code, with a search for lower electronic states, 2 runs (156 to 162 atoms): 149 to 493 s each on 16 vCPUs (AMD EPYC, Intel Xeon).", "rev-vdW-DF2 single point on a slab in our DFT code, with a search for lower electronic states (156 atoms): 78 s on 16 vCPUs (AMD EPYC).", "rev-vdW-DF2 force constants of an adsorbate by finite differences in our DFT code (162 atoms): 1,742 s on 16 vCPUs (AMD EPYC)."]}